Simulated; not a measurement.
{"formula": "(NO)(SO3Cl)", "space_group": "P2_1/c", "property": "refractive index and optical absorption", "method": {"name": "r²SCAN+rVV10 by independent particles, moved to HSE06's gap, without excitons, local fields, phonons or spin–orbit coupling", "program": "dft", "known_error": "In our tests on three crystals of molecules or rare-gas atoms the refractive index was 6 to 9% too high, partly because their relaxed cells are denser than the measured ones."}, "notes": ["Local fields, which are strong in a molecule or a molecular ion, would lower the index most along its bonds, and can halve the birefringence.", "The onsets rest on HSE06's gap, which is too narrow in such crystals, and leave out excitons, which lower a real edge and so take back much of that error, or reverse it. In our two tests, that gap lay 0.3 and 0.4 eV above the measured edge of absorption.", "Coordinates of k are in the reciprocal axes of the conventional cell.", "The remaining notes are on the crystal's structure and ground state.", "In a crystal of molecules, the gap in r²SCAN+rVV10 was typically 35 to 45% narrower than by G₀W₀ in our tests."], "caution": "The crystal's structure or ground state is in some doubt; see the notes after the results.", "structure": {"cell": {"a": 9.487, "b": 6.752, "c": 7.32, "beta": 115.28}, "sites": [["N", "4e", 0.2391, 0.0843, 0.2944], ["S", "4e", 0.2171, 0.5542, 0.2183], ["Cl", "4e", 0.4054, 0.7531, 0.3579], ["O", "4e", 0.0949, 0.682, 0.0843], ["O", "4e", 0.1176, 0.0506, 0.2014], ["O", "4e", 0.196, 0.0325, 0.8846], ["O", "4e", 0.2793, 0.0864, 0.6199]], "relaxed_in": "r²SCAN+rVV10", "starting_structure": "a calculated one from the Materials Project"}, "values": {"refractive_index_at_long_wavelengths": 1.86, "electronic_permittivity": 3.44, "refractive_index_at_589_nm": 1.96, "refractive_index_at_589_nm_by_polarisation": {"at 5° from a": 1.84, "nearly perpendicular to the ab plane": 2.0, "along b": 2.02}, "birefringence_at_long_wavelengths": 0.126, "birefringence_at_589_nm": 0.179, "abbe_number": 9.6, "onset_of_direct_absorption_at_1_per_μm_eV": 3.38, "onset_above_band_gap_eV": 0.0, "onset_of_direct_absorption_at_10_per_μm_eV": 3.39, "direct_absorption_at_589_nm_per_μm": 0, "efficiency_of_an_ideal_solar_cell_0.5_μm_thick_by_direct_absorption_percent": 1.8}, "ground_state": {"method": "r²SCAN+rVV10", "program": "dft", "energy_above_hull_meV_per_atom": 33, "magnetic_order": "none"}, "notes_on_the_results": {"notes": ["Every transition is moved up by 1.16 eV, which makes the least direct gap 3.38 eV, as in HSE06. That is also its band gap.", "The transition across r²SCAN+rVV10's least direct gap, at a point near k = (0.32, 0.28, −0.03), is weak: its Kane energy 2|p|²/m is 0.24 eV, as a mean over polarisations. That is summed over the 2 transitions within about 0.03 eV of the lowest. No transition at that point up to 3.0 eV higher has a mean Kane energy of 1 eV. But absorption is strong just above that gap, so the transition across the least direct gap doesn't describe the edge.", "The polarisations' onsets lie close together: their spread, from where one reaches 1 per μm to where all do, is 0.07 eV.", "Up to 10 eV, the mean ε₂, smoothed by 0.1 eV, has 6 peaks, of which the lowest in energy and the most prominent are 6.1 at 4.1 eV, 2.2 at 5.8 eV, 3.3 at 7.6 eV and 3.3 at 8.0 eV.", "The remaining notes are on the crystal's structure and ground state.", "The crystal's relaxation moved far from the starting structure.", "Learned potentials relaxed some other structures of this formula and put them higher, and DFT didn't calculate them, so one may still be lower."]}, "run_times": {"this_property": ["HSE06 single point with band energies (28 atoms, 24 k-points, bands at 9 k-points): 46 s on 16 vCPUs (AMD EPYC).", "r²SCAN+rVV10 single point with independent-particle optics (28 atoms, 36 k-points, 18-point k-mesh for the optics, 173 bands, k·p interpolation between the k-points): 23 s on 16 vCPUs (AMD EPYC).", "r²SCAN+rVV10 single point with independent-particle optics (28 atoms, 36 k-points, 1 k-point for the optics, 41 empty bands): 17 s on 16 vCPUs (AMD EPYC).", "Together these used 23 vCPU-minutes."]}}